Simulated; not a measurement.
{"formula": "AuNb2Se4", "space_group": "P3m1", "property": "relaxed structure and formation energy", "method": {"name": "r²SCAN+rVV10", "program": "dft", "known_error": "On layered crystals in our tests, it missed measured formation enthalpies by 0.08 eV per atom and volumes by 1.9% on average. Its competing phases and elements may have used any of our builds. Put on one zero, their energies agreed within 0.13 meV per atom in nine of ten, but about one magnetic run in fifty ended in another state."}, "notes": ["The values with spin–orbit coupling rest on a further run, with no atom moved. All the others leave it out.", "The hull is built from a list of measured and predicted phases of these elements, in the same method. Most of those were relaxed by a learned potential and then loosely by DFT, which in a few left the potential's cell as it was.", "In our tests the cohesive energies of 22 transition metals missed by 0.4 eV per atom on average, and a compound carries its elements' errors in proportion.", "The states at the Fermi level are averaged over about 0.1 eV.", "A label such as Nb1 counts that element's sites, in the structure's order.", "The formation energy is relative to fcc Au, bcc Nb and trigonal Se.", "Our list of phases has no other structure of this formula, so none was compared."], "caution": "Some of these results are doubtful; see the notes after them.", "structure": {"cell": {"a": 3.502, "c": 13.983}, "sites": [["Au", "1a", 0, 0, 0], ["Nb", "1a", 0, 0, 0.2546], ["Nb", "1b", "1/3", "2/3", 0.71], ["Se", "1a", 0, 0, 0.5939], ["Se", "1a", 0, 0, 0.8263], ["Se", "1b", "1/3", "2/3", 0.1363], ["Se", "1b", "1/3", "2/3", 0.3709]], "relaxed_in": "r²SCAN+rVV10", "before_relaxation": {"source": "a guess, made by putting other elements into a structure that a learned potential had relaxed, and scaling its cell", "space_group": "P3m1", "cell": {"a": 3.512, "c": 14.817}, "sites": [["Au", "1a", 0, 0, 0], ["Nb", "1a", 0, 0, 0.241], ["Nb", "1b", "1/3", "2/3", 0.7187], ["Se", "1a", 0, 0, 0.6083], ["Se", "1a", 0, 0, 0.8294], ["Se", "1b", "1/3", "2/3", 0.1288], ["Se", "1b", "1/3", "2/3", 0.3515]]}}, "values": {"formation_energy_eV_per_atom": -0.749, "energy_above_hull_meV_per_atom": 116, "cohesive_energy_eV_per_atom": 4.77, "band_gap_eV": 0.0, "states_at_fermi_level_per_eV_per_atom": 0.48, "unenhanced_sommerfeld_coefficient_mJ_per_K2_per_mol_of_atoms": 1.14, "density_g_per_cm3": 7.81, "volume_Å3_per_atom": 21.21, "magnetic_order": "none", "kind_of_order_is_decided_in_this_method": false, "list_of_orders": [{"order": "parallel spins", "energy_meV_per_magnetic_atom": -2.1}, {"order": "no moments", "energy_meV_per_magnetic_atom": 0}], "formation_energy_with_spin_orbit_eV_per_atom": -0.74, "band_gap_with_spin_orbit_eV": 0.0, "states_at_fermi_level_with_spin_orbit_per_eV_per_atom": 0.48, "dimensions_of_bonding": 2, "is_polar": true, "nearest_neighbours_Å": {"Au–Se": 2.43, "Nb–Se": 2.59}, "neighbours": {"Au": "4 Se (1 at 2.43 and 3 at 2.78 Å) [AuSe₄, with angles of 78 and 133°]", "Nb1 and Nb2": "6 Se at 2.59 to 2.61 Å and 6 Nb at 3.50 Å [NbSe₆ trigonal prism]", "Se1 and Se4": "3 Nb at 2.59 Å", "Se2": "1 Au at 2.43 Å and 3 Nb at 2.60 Å", "Se3": "3 Nb at 2.61 Å and 3 Au at 2.78 Å"}, "shortest_distances_of_other_pairs_Å": {"Au–Au": 3.5, "Au–Nb": 3.56}, "lowest_mixture_of_other_formulas": [{"formula": "NbSe2", "space_group": "P6_3/mmc", "share_of_atoms": 0.857, "formation_energy_eV_per_atom": -1.009, "structure_is_from": "the Materials Project"}, {"formula": "Au", "share_of_atoms": 0.143}], "energy_above_that_mixture_meV_per_atom": 116}, "notes_on_the_results": {"notes": ["DFT reaches this structure both by itself and after a learned potential has taken the relaxation's first steps. No distortion of lower symmetry was looked for, except any that an order of spins or orbitals brings, so the crystal may be unstable against one.", "Through its 4 Se, Au shares a face with 1 Nb, and corners with 6 Au (Au–Se–Au 78°) and 9 Nb. Through its 6 Se, Nb1 shares a face with 1 Au, edges with 6 Nb, and corners with 6 Au. Through its 6 Se, Nb2 shares edges with 6 Nb, and corners with 3 Au.", "The strongest bonds, judged by their lengths, form layers, and the shortest contact between those is Se–Se at 3.72 Å.", "The magnetic order is undecided, since the lowest states are too close to rank with confidence. One of them has a net moment of 0.4 μB per formula unit, and the values are for another.", "This is the lowest state found from seven collinear starts. The list's distances and energies, per Nb, are from rougher runs with fewer k-points, on the structure relaxed from parallel spins. The differences below zero are too small for those runs to tell, and the lowest had no final run."]}, "run_times": {"relaxation_and_ground_state": ["The learned potential PET-MAD, first guess at the structure, which DFT may not use (7 atoms): 10 s on 4 vCPUs (Intel Xeon).", "r²SCAN+rVV10 single point, 8 runs (7 atoms): from 9 s (288 k-points, light settings) to 22 s (300 k-points, spin-polarised, light settings) on 4 vCPUs (AMD EPYC), summing to 2.0 min.", "r²SCAN+rVV10 single point, 3 runs (spin-polarised, light settings): from 26 s (14 atoms, 150 k-points) to 44 s (28 atoms, 72 k-points) on 16 vCPUs (AMD EPYC), summing to 1.7 min.", "r²SCAN+rVV10 relaxation, 6 runs (7 atoms): from 13 s (144 k-points, spin-polarised, 6 steps) to 27 s (324 k-points, spin-polarised, 6 steps) on 16 vCPUs (AMD EPYC), summing to 2.0 min.", "r²SCAN+rVV10 single point with band energies (7 atoms, 363 k-points, bands at 211 k-points): 12 s on 16 vCPUs (AMD EPYC).", "r²SCAN+rVV10 single point with density of states (7 atoms, 144 k-points, 1,152-point k-mesh for the density of states): 17 s on 4 vCPUs (AMD EPYC).", "r²SCAN+rVV10+SOC single point with density of states (7 atoms, 144 k-points, 1,152-point k-mesh for the density of states): 21 s on 16 vCPUs (AMD EPYC).", "Together these used 78 vCPU-minutes."]}}